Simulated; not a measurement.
{"formula": "Cm(OH)3", "space_group": "P6_3/m", "property": "electric field gradients and quadrupole couplings", "method": {"name": "r²SCAN", "program": "dft", "known_error": "In our tests on 74 crystals, none a known magnet or with a U, 83 quadrupole couplings lay typically 10% from the measured ones, but small ones can be far off, and in four salts with nearly degenerate d orbitals Fe's Mössbauer splittings were mostly 1.6 to 3 times too large."}, "notes": ["The gradients are for atoms at rest. Vzz is the tensor's principal value of largest size. A coupling is the size of eQVzz/h, for the isotope's tabulated quadrupole moment Q (Stone, IAEA, INDC(NDS)-0833, 2021).", "Spin–orbit coupling is left out, which can move the gradients at and beside Cm. In our tests it moved some heavy elements' by next to nothing, and Bi's in Bi₂Se₃ by over half.", "The gradients are those of the magnetic state, whose order, uneven filling of the orbitals or slight distortion can give a site a gradient or an asymmetry that the structure's symmetry forbids. Where it makes a site's atoms differ, the largest is given. An NQR line leaves out the hyperfine field of that order, which would split it.", "Our tests had no ²H. Where water or a CH₃, NH₃ or NH₄ group turns, a measured coupling is an average, and can be far smaller.", "The remaining notes are on the crystal's structure and ground state.", "Nearly all the compounds of Cm from which the hull is built are copies of like elements' compounds, so a missing competing phase is likelier than usual.", "The gap in r²SCAN is typically 20 to 30% too narrow, by our tests.", "With spin–orbit coupling a gap in r²SCAN is usually too narrow, so it needn't be nearer the real one than the gap without.", "r²SCAN can choose the wrong magnetic order, or give one to a crystal that really has none."], "structure": {"cell": {"a": 6.418, "c": 3.703}, "sites": [["Cm", "2c", "1/3", "2/3", 0.25], ["O", "6h", 0.3927, 0.082, 0.25], ["H", "6h", 0.2744, 0.1325, 0.25]], "relaxed_in": "r²SCAN", "starting_structure": "a guess, made by putting other elements into another crystal's structure, with its cell estimated from like compounds, by learned potentials and a fit to DFT's volumes"}, "values": {"sites": {"Cm": {"Vzz_1e21_V_per_m2": null}, "O": {"Vzz_1e21_V_per_m2": 12.8, "asymmetry": 0.05, "Vzz_axis": "at right angles to c (towards a neighbouring H)", "isotope": "17O", "quadrupole_coupling_size_MHz": 7.95, "highest_NQR_line_MHz": 2.38}, "H": {"Vzz_1e21_V_per_m2": 4.53, "asymmetry": 0.01, "isotope": "2H", "quadrupole_coupling_size_MHz": 0.313, "highest_NQR_line_MHz": 0.236}}}, "ground_state": {"method": "r²SCAN", "program": "dft", "energy_above_hull_meV_per_atom": 0, "magnetic_order": "antiferromagnetic"}, "notes_on_the_results": {"notes": ["In 10²¹ V/m², Vzz comes out as −14.4 (asymmetry 0.00) at Cm. That isn't given as a value, since the f shell may be partly filled, and this calculation can't be relied on for which of its orbitals are filled.", "Among the atoms of O, Vzz lies along 3 different directions.", "By Löwdin's projections, O's p orbital along the axis of Vzz holds 1.46 electrons, and the two across it 1.78 each on average. These counts move charge from anions to cations, so they compare only between sites with like neighbours, and to about 0.03 electron. In our tests such counts followed large changes of a gradient, but not always those of about 10%."]}, "run_times": {"this_property": ["r²SCAN single point with electric field gradients (28 atoms, 180 k-points, spin-polarised): 62 s on 16 vCPUs (Intel Xeon).", "r²SCAN single point (28 atoms, 180 k-points, spin-polarised): 26 s on 16 vCPUs (AMD EPYC).", "Together these used 23 vCPU-minutes."]}}